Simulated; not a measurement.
{"formula": "CoAl4", "space_group": "Cmmm", "property": "electric field gradients and quadrupole couplings", "method": {"name": "r²SCAN", "program": "dft", "known_error": "In our tests on 74 crystals, 83 quadrupole couplings of various elements lay typically 10% from the measured ones, and within 25% four times in five, though small ones can be far off."}, "notes": ["The gradients are for atoms at rest. Vzz is the tensor's principal value of largest size. A coupling is the size of eQVzz/h, for the isotope's tabulated quadrupole moment Q (Stone, IAEA, INDC(NDS)-0833, 2021). A site's number counts its element's sites in the structure's order.", "The remaining notes are on the crystal's structure and ground state.", "r²SCAN puts the magnetic metals Cr, Fe and Co too low in energy beside many of their compounds, so one that has been made can seem unstable, most of all where that element is among its competing phases."], "caution": "Some of these results are doubtful; see the notes after them.", "values": {"sites": {"Co": {"Vzz_1e21_V_per_m2": -4.69, "asymmetry": 0.88, "isotope": "59Co", "quadrupole_coupling_size_MHz": 47.6, "highest_NQR_line_MHz": 9.36}, "Al1": {"Vzz_1e21_V_per_m2": -3.11, "asymmetry": 0.56, "Vzz_axis": "along a", "isotope": "27Al", "quadrupole_coupling_size_MHz": 11.0, "highest_NQR_line_MHz": 3.13}, "Al2": {"Vzz_1e21_V_per_m2": 3.11, "asymmetry": 0.12, "Vzz_axis": "along a", "isotope": "27Al", "quadrupole_coupling_size_MHz": 11.0, "highest_NQR_line_MHz": 3.3}}}, "structure": {"cell": {"a": 4.012, "b": 8.909, "c": 4.178}, "sites": [["Co", "2a", 0, 0, 0], ["Al", "4i", 0, 0.3522, 0], ["Al", "4j", 0, 0.1422, 0.5]], "relaxed_in": "r²SCAN", "starting_structure": "a calculated one from the Alexandria database"}, "ground_state": {"method": "r²SCAN", "program": "dft", "energy_above_hull_meV_per_atom": 72, "magnetic_order": "none"}, "notes_on_the_results": {"notes": ["By Löwdin's projections, Al1's p orbital along the axis of Vzz holds 0.78 electrons, and the two across it 0.65 each on average; Al2's p orbital along the axis of Vzz holds 0.64 electrons, and the two across it 0.81 each on average. These counts move charge from anions to cations, so they compare only between sites with like neighbours, and to about 0.03 electron. In our tests an imbalance of under 0.2 electron followed the gradient poorly.", "At Co, a coarser mesh of k-points may change the gradient by up to a quarter, or by 0.04 × 10²¹ V/m² where it is small.", "Where the asymmetry is near 1, Vzz's sign and axis say little."]}, "run_times": {"this_property": ["r²SCAN single point with electric field gradients (5 atoms, 5,400 k-points): 12 s on 16 vCPUs (AMD EPYC).", "r²SCAN single point with electric field gradients (5 atoms, 2,352 k-points): 15 s on 4 vCPUs (AMD EPYC).", "r²SCAN single point (5 atoms, 1,152 k-points): 13 s on 4 vCPUs (AMD EPYC).", "Together these used 5.1 vCPU-minutes."]}}